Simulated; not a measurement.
{"formula": "LiAl(NH2)4", "space_group": "P2_1/c", "property": "point defect", "of": {"defect": "Al vacancy"}, "method": {"name": "r²SCAN+rVV10 supercell at one k-point, searched from several starting structures in PBEsol, corrected for its size, and set against HSE06's band edges", "program": "VASP 6.6.1, with our DFT code for the band edges and the permittivity, and pydefect 0.10.1 for the correction"}, "notes": ["Charges from +1 to −3 were calculated, in a supercell of 112 atoms whose images lie 10.1 Å apart. There, at one mean-value k-point, away from Γ, VASP relaxed 37 defect structures with PBEsol, and then, with r²SCAN+rVV10, the best at each charge that the defect held. A relaxation stops, often at its first step in the second functional, once it is predicted to gain under 4 meV more in the first or 8 meV in the second, and that gain is counted. One that runs out of steps may have up to 50 meV left. The size correction (after Kumagai and Oba) uses a static permittivity of 3.7 to 4.4 by axis.", "Only the nearest neighbours are listed, so longer bonds may be left out.", "The remaining notes are on the crystal's structure and ground state.", "The gap in r²SCAN+rVV10 is typically 20 to 30% too narrow, by our tests."], "caution": "Some of these results are doubtful; see the notes after them.", "values": {"stable_charges": null, "transition_levels": null, "formation_energy_with_fermi_level_at_valence_band_top_eV": null, "formation_energy_with_fermi_level_in_mid_gap_eV": null}, "structure": {"cell": {"a": 7.173, "b": 7.07, "c": 11.601, "beta": 126.99}, "sites": [["Li", "4e", 0.1507, 0.0384, 0.3772], ["Al", "4e", 0.3631, 0.7373, 0.3569], ["N", "4e", 0.2063, 0.5404, 0.2252], ["N", "4e", 0.2578, 0.7409, 0.969], ["N", "4e", 0.2618, 0.5381, 0.75], ["N", "4e", 0.3113, 0.2382, 0.017], ["H", "4e", 0.1023, 0.6953, 0.4274], ["H", "4e", 0.1421, 0.5592, 0.6422], ["H", "4e", 0.2088, 0.5474, 0.1385], ["H", "4e", 0.2368, 0.2498, 0.5686], ["H", "4e", 0.2461, 0.115, 0.9605], ["H", "4e", 0.2525, 0.0942, 0.7633], ["H", "4e", 0.3657, 0.7203, 0.5742], ["H", "4e", 0.3913, 0.038, 0.2605]], "relaxed_in": "r²SCAN+rVV10", "starting_structure": "a calculated one from the Open Quantum Materials Database"}, "ground_state": {"method": "r²SCAN+rVV10", "program": "our DFT code", "energy_above_hull_meV_per_atom": 0, "magnetic_order": "none"}, "notes_on_the_results": {"notes": ["The band edges are HSE06's, by our DFT code, 5.0 eV apart. Aligned by the mean electrostatic potential, HSE06's valence-band top lies 0.69 eV below r²SCAN+rVV10's, and its conduction-band bottom 0.38 eV above r²SCAN+rVV10's, whose gap is 3.94 eV with the supercell's settings. Unless it is said below, a deep level stays put while those edges move, so its depth changes by that edge's shift.", "The defect's levels aren't settled, since at a charge of +1 a run didn't finish or didn't settle.", "The study goes on without counting those runs of the defect, so none of the numbers below is settled. As the Fermi level rises through the gap, the defect's charge goes from +1 to 0, then −1. (+1/0) lies 1.98 eV above the valence-band top and 3.02 eV below the conduction-band bottom. (0/−1) lies 4.26 eV above the valence-band top and 0.75 eV below the conduction-band bottom.", "At a charge of −1, one H atom nearby moves 2.0 Å, and then has 1 N at 1.05 Å, while 2 other H atoms move 1.2 to 1.3 Å towards the site, and two N have formed a bond of 1.47 Å. At a charge of 0, with one unpaired electron and 95% of the atoms' spin on two N, one H atom nearby moves 2.7 Å, into the empty site, and then has 1 N at 1.03 Å, while one other H atom moves 2.4 Å, and two N have formed a bond of 1.37 Å. At a charge of +1, one H atom nearby moves 2.8 Å, into the empty site, and then has 1 N at 1.02 Å, while 2 other H atoms move 2.3 to 2.7 Å, and two N have formed a bond of 1.24 Å.", "Formation energy, not settled: 2.99 eV with the Fermi level in mid-gap (1.01 eV at the valence-band top and 2.24 eV at the conduction-band bottom), with a chemical potential, counted from the element at 0 K, of −2.33 eV for Al, in equilibrium with N₂ gas at 1000 K and 1 bar, solid AlN from the Materials Project and solid LiNH₂ from the Materials Project. By these energies the crystal can't form from H₂ and N₂ at 1000 K and 1 bar (−0.71 eV for H and −1.03 eV for N), so the growth that needs the least of those gases is taken, whether or not it is the best.", "At a charge of +1 the defect can capture an electron from the conduction-band bottom, which frees 3.02 eV. Its luminescence isn't settled, since its levels aren't, so these numbers are only for information. The atoms then rearrange, by 12.4 amu^½ Å in mass-weighted distance, and give 1.77 eV to phonons, so the emission peaks at 1.25 eV. Of that relaxation, 0.30 eV is the correction for the cell's size, mostly for the ions' polarisation beyond it. The motion and its forces are only those within the cell. An atom moves by 1.5 Å or more, so that distance is too long if a like site lies nearer. By the forces that set off that motion, the phonons' mean energy is 98 meV, and so the Huang–Rhys factor is 18. That makes the band 0.98 eV wide at half its height in the cold, and 1.00 eV at 300 K. The two states' parabolas cross 0.22 eV up, which is the classical barrier to capture without light. Any error in HSE06's gap passes into these energies.", "At a charge of +1 and −1 at least one starting structure didn't settle, or rearranged the whole cell, and is left out. At a charge of −1 or above, the vacancy's holes can bond the anions around it in many ways. So further starting structures brought those anions together, or moved one towards the empty site. The most promising new structures, if any, were also relaxed in r²SCAN+rVV10, and count where it finds them clearly lower. A still lower one isn't ruled out.", "The remaining notes are on the crystal's structure and ground state.", "Learned potentials relaxed some other structures of this formula and put them higher, and DFT didn't calculate them, so one may still be lower."], "on_the_method": {"known_error": "This sort of defect wasn't checked systematically, but donors' levels deeper than 0.1 eV were 0.4 eV from measured ones on average, and anion vacancies' 0.6 eV; formation energies were 0.5 eV off for Schottky and Frenkel pairs, nearly all in halides, and a like calculation of neutral oxygen vacancies was 0.8 eV off."}}, "run_times": {"this_property": ["Our DFT code, r²SCAN single point, 2 runs (56 atoms): 7 s (96 k-points) and 12 s (24 k-points) on 16 vCPUs.", "Our DFT code, r²SCAN single point with band energies, 3 runs (56 atoms): from 5 s (24 k-points, bands at 5 k-points) to 14 s (48 k-points, bands at 4 k-points) on 16 vCPUs, summing to 28 s.", "Our DFT code, HSE06 single point (56 atoms, 12 k-points): 1.9 min on 16 vCPUs (Intel Xeon).", "Our DFT code, r²SCAN DFPT Γ-point phonons, permittivity and Born charges with their ground state (56 atoms, 24 k-points, further k-points of its own for the field's response): 1.9 min on 16 vCPUs (Intel Xeon).", "pydefect, finite-size charge corrections, 61 runs: 2 to 3 s each on 4 vCPUs, summing to 2.6 min.", "Its runs, timed or not, include those on the perfect crystal, and any on an element, but not those behind its hull of competing phases."]}}